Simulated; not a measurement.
{"film": "amorphous InGaZnO₄", "defect": "an oxygen vacancy", "method": "Plane-wave PAW DFT in VASP 6.6.1, with the potentials In_d, Ga_d_GW, Zn, O and H, at 450 eV, in a periodic amorphous cell of about 72 metal atoms, made self-consistent at the one k-point (¼, ¼, ¼). Each run begins with a rough one in PBEsol, which in a charged cell gives a BRMIX warning, as it starts from neutral atoms. Every run is a single point at a structure that r²SCAN relaxed in our DFT code, in a cell that a learned potential had quenched. A defect's structure is a minimum from a search about one site. It needn't be the lowest there, nor its charge the stable one. The cell has one defect for about 100 O, and a uniform background cancels any charge. Its O are matched to the perfect film's by the least movement, which also names any vacant site, and a distance from the defect is from the nearest of that site and its H. r²SCAN and LAK are meta-GGAs, and HSE06 is a screened hybrid. A hyperfine coupling, as ESR or ENDOR sees it, is between the cell's one unpaired electron and a nucleus, with the atoms at rest, scalar relativity and no spin–orbit coupling. It has an isotropic (Fermi contact) part and a dipolar one, and its principal values include both. The core's polarisation is included for O, and left out for the metals. The nuclear g-factors are 5.586 for ¹H, −0.758 for ¹⁷O, 1.231 for ¹¹⁵In, 1.344 for ⁶⁹Ga and 0.350 for ⁶⁷Zn, from PySCF's table. An atom's spin is that within its own sphere, so the atoms' spins add up to less than one, and H's small sphere holds only about 37% of a neutral H atom's. The spread is the share of the atoms over which the spin lies, by the participation ratio of their spins' sizes. The pattern's standard deviation is that in field of all the ESR lines together, resolved splittings included, from the couplings of all the cell's In, Ga and H, taken as those isotopes, over all directions, at a g of 2 and in a much greater field. It isn't one line's width, and where one nucleus gives most of it, ESR may see separate lines. In, Ga and Zn count as bonded to O within 2.65, 2.35 and 2.5 Å, and to H within 2.45, 2.2 and 2.25, and H to O within 1.3.", "film's_making": "The film is modelled by 8 cubic, periodic and stoichiometric cells of 168 atoms, with no surface and no hydrogen of their own. A learned potential cooled each from a melt, at 10 K/ps from 1,900 to 700 K, at no pressure. r²SCAN relaxed the cells to zero pressure, though a cube keeps a shear stress of about 1 GPa, and aged them: it put a vacancy (neutral, and +2) or a proton at each O, or a hydride beside each metal atom, relaxed, undid that and relaxed again, and kept any form that was over 0.04 eV lower with no O–O or metal–metal bond. A wider search can still find lower ones. A sputtered or ALD film isn't made so, and its structure may differ.", "known_errors": "Such a form is almost never the stable one, and many sites have none. Of about 2,100, 99% lay over the mean of the two neighbouring charges in HSE06, and a neutral H atom by 1.7 to 3.2 eV. In eight small radicals in r²SCAN, each element's largest principal values were on average within 3% of those of PySCF with all electrons. In another, whose spin lies in a p orbital of O, r²SCAN's isotropic part there was 50% too large, and HSE06's 4%. At a Zn with spin in its d shell, the core's term that is left out can exceed the isotropic coupling. In six defects' cells in r²SCAN, four k-points moved the largest isotropic coupling by at most 3%, though in three the gap closed, so a larger cell, which wasn't tried, might not hold the electron so. LAK's and HSE06's values are at r²SCAN's structure, and would differ at their own. No second code has repeated a film.", "lab_check": "Against the largest principal values at ten nuclei, of interstitial Zn in ZnSe, H in CaF₂, muonium in MgO and the radicals ZnH, GaO and InO, HSE06's median miss was 5%, with eight within 30%, which passes our bars of 15% and three quarters. r²SCAN's was 5%, and LAK's 6%. But the only Ga and In among them, in GaO and InO, were 46 and 68% too small in HSE06, 30 and 44% in r²SCAN, and 10 and 12% in LAK. We found no measured coupling of a vacancy, or in a film.", "series": "Hyperfine couplings: oxygen vacancies in amorphous InGaZnO₄", "cell": {"name": "cell 5, site 89", "atoms_with_no_defect": "In24 Ga24 Zn24 O96", "side_Å": 12.84, "film's_density_g/cm³": 5.84}, "charge": "+1", "metals_about_the_vacant_site_in_the_perfect_film": "InZn3", "atoms_within_4_Å_of_the_defect_or_described_below,_by_their_numbers_in_this_cell,_xyz_in_Å": "the vacant site: 0.00 0.00 0.00; Zn 54: -0.59 1.93 0.27; In 19: -1.37 -1.52 0.19; Zn 61: 1.64 0.34 1.36; O 163: 2.19 -0.46 -0.25; Zn 56: 1.41 -0.13 -2.03; O 98: 1.19 2.17 0.91; O 93: -2.63 0.36 0.01; O 88: 0.11 -1.65 -2.48; O 82: -0.10 -3.20 -0.08; O 137: -1.31 2.58 -1.42; O 81: 1.34 -0.36 3.07; Zn 57: -0.67 -1.26 3.14; O 114: -2.38 -1.51 2.06; O 87: -1.98 2.66 1.38; Ga 37: 0.92 -3.07 -1.61; O 102: 0.17 0.82 -3.61; O 121: -2.83 -2.05 -1.23; O 85: 2.46 1.67 -2.26; Ga 25: -3.61 -0.24 -1.55; In 4: 2.77 2.84 -0.46; In 16: 3.63 -1.92 0.10; In 20: -3.71 0.22 1.94", "about_this_form": ["In r²SCAN this form's highest filled level lies over the conduction edge or within 0.6 eV of it, so in a larger cell the band may take its electrons."], "electrons": "one more than O²⁻, OH⁻, H⁻ and H₂ need", "spin's_spread": {"r²SCAN": 0.066, "LAK": 0.057, "HSE06": 0.049}, "atom_with_the_most_spin_in_its_sphere": {"r²SCAN": "In 19", "LAK": "In 19", "HSE06": "In 19"}, "nuclei,_which_are_any_H_and_the_atoms_with_the_most_spin_or_contact_density": [{"nucleus": "¹¹⁵In of atom 19", "neighbours": "O at 2.11, 2.12, 2.13 and 2.27 Å; nearest metal Zn at 3.04 Å", "from_the_defect_Å": 2.05, "in_the_perfect_film": "O at 2.08, 2.10, 2.11, 2.13 and 2.28 Å; nearest metal Ga at 3.13 Å", "moved_from_there_Å": 0.1, "spin_in_s,_p_and_d": {"r²SCAN": "0.089 0.050 0.007", "LAK": "0.096 0.058 0.005", "HSE06": "0.107 0.052 0.008"}, "isotropic_coupling_MHz": {"r²SCAN": 2789, "LAK": 2838, "HSE06": 3059}, "principal_values_MHz": {"r²SCAN": [2733, 2737, 2898], "LAK": [2775, 2778, 2963], "HSE06": [2996, 2999, 3183]}}, {"nucleus": "¹⁷O of atom 93", "neighbours_(and_how_many_O_each_metal_has)": "Ga at 1.93 Å (5 O), In at 2.22 Å (5 O), In at 2.27 Å (4 O), In at 2.34 Å (6 O)", "from_the_defect_Å": 2.65, "in_the_perfect_film": "Ga at 1.90 Å (5 O), In at 2.14 Å (5 O), In at 2.28 Å (5 O), In at 2.29 Å (6 O)", "moved_from_there_Å": 0.2, "spin_in_s,_p_and_d": {"r²SCAN": "0.009 0.047 0.000", "LAK": "0.010 0.053 0.000", "HSE06": "0.011 0.048 0.000"}, "isotropic_coupling_MHz": {"r²SCAN": -87, "LAK": -89, "HSE06": -95}, "principal_values_MHz": {"r²SCAN": [-77, -77, -105], "LAK": [-79, -79, -108], "HSE06": [-85, -85, -115]}}, {"nucleus": "¹⁷O of atom 82", "neighbours_(and_how_many_O_each_metal_has)": "Ga at 1.84 Å (4 O), Zn at 1.95 Å (4 O), In at 2.12 Å (4 O)", "from_the_defect_Å": 3.2, "in_the_perfect_film": "Ga at 1.84 Å (4 O), Zn at 1.95 Å (4 O), In at 2.13 Å (5 O)", "moved_from_there_Å": 0.05, "spin_in_s,_p_and_d": {"r²SCAN": "0.006 0.048 0.000", "LAK": "0.006 0.052 0.000", "HSE06": "0.006 0.052 0.000"}, "isotropic_coupling_MHz": {"r²SCAN": -51.5, "LAK": -52.8, "HSE06": -54.6}, "principal_values_MHz": {"r²SCAN": [-41.9, -42.2, -70.5], "LAK": [-43.1, -43.6, -71.8], "HSE06": [-44.0, -44.3, -75.5]}}, {"nucleus": "⁶⁷Zn of atom 54", "neighbours": "O at 1.91, 1.93 and 1.95 Å; nearest metal In at 2.92 Å", "from_the_defect_Å": 2.03, "in_the_perfect_film": "O at 1.94, 1.95, 1.97 and 2.02 Å; nearest metal Zn at 2.84 Å", "moved_from_there_Å": 0.11, "spin_in_s,_p_and_d": {"r²SCAN": "0.011 0.009 0.006", "LAK": "0.009 0.009 0.007", "HSE06": "0.011 0.010 0.005"}, "isotropic_coupling_MHz": {"r²SCAN": 49.2, "LAK": 41.6, "HSE06": 48.0}, "principal_values_MHz": {"r²SCAN": [46.1, 48.0, 53.4], "LAK": [38.0, 40.1, 46.6], "HSE06": [44.9, 46.5, 52.6]}}, {"nucleus": "¹¹⁵In of atom 16", "neighbours": "O at 2.05, 2.08, 2.12, 2.13 and 2.45 Å; nearest metal Ga at 3.03 Å", "from_the_defect_Å": 4.11, "in_the_perfect_film": "O at 2.06, 2.06, 2.10, 2.15 and 2.34 Å; nearest metal Ga at 3.00 Å", "moved_from_there_Å": 0.15, "spin_in_s,_p_and_d": {"r²SCAN": "0.004 0.001 0.000", "LAK": "0.004 0.001 0.000", "HSE06": "0.004 0.001 0.000"}, "isotropic_coupling_MHz": {"r²SCAN": 134, "LAK": 108, "HSE06": 115}, "principal_values_MHz": {"r²SCAN": [133, 133, 137], "LAK": [106, 106, 111], "HSE06": [113, 114, 118]}}, {"nucleus": "¹¹⁵In of atom 20", "neighbours": "O at 2.07, 2.13, 2.17, 2.19 and 2.22 Å; nearest metal Zn at 3.06 Å", "from_the_defect_Å": 4.19, "in_the_perfect_film": "O at 2.06, 2.12, 2.14, 2.18 and 2.22 Å; nearest metal Zn at 3.06 Å", "moved_from_there_Å": 0.03, "spin_in_s,_p_and_d": {"r²SCAN": "0.004 0.000 0.000", "LAK": "0.003 0.000 0.000", "HSE06": "0.004 0.000 0.000"}, "isotropic_coupling_MHz": {"r²SCAN": 130, "LAK": 97, "HSE06": 121}, "principal_values_MHz": {"r²SCAN": [129, 130, 132], "LAK": [96, 97, 99], "HSE06": [120, 120, 123]}}], "ESR_pattern's_standard_deviation_mT": {"whole": {"r²SCAN": 287.5, "LAK": 292.1, "HSE06": 314.8}, "without_the_nucleus_that_adds_most": {"r²SCAN": 26.2, "LAK": 19.6, "HSE06": 21.4}}, "run_times": ["r²SCAN single point with spin, and hyperfine couplings, in VASP (167 atoms): 2,124 s on 16 vCPUs (Intel Xeon).", "LAK single point with spin, and hyperfine couplings, in VASP (167 atoms): 2,447 s on 16 vCPUs (Intel Xeon).", "HSE06 single point with spin, and hyperfine couplings, in VASP (167 atoms): 4,513 s on 32 vCPUs (AMD EPYC)."]}